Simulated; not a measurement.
{"formula": "CdZnSe2", "space_group": "P3m1", "property": "point defect", "of": {"defect": "Se vacancy", "site": ["Se", "1b", "1/3", "2/3", 0.8476]}, "method": {"name": "DD-RSH-CAM supercell at one k-point, with the atoms held where r²SCAN+rVV10 left them after a search in PBEsol, and corrected for its size", "program": "VASP 6.6.1, with our DFT code for the band gap and the permittivities, and pydefect 0.10.1 for the correction", "known_error": "Seven anion vacancies' levels were 0.2 eV from measured ones on average."}, "notes": ["The remaining notes are on the crystal's structure and ground state.", "The gap in r²SCAN+rVV10 is typically 20 to 30% too narrow, by our tests."], "caution": "Some of these results are doubtful; see the notes after them.", "values": {"host_band_gap_eV": 2.31, "stable_charges": [2, 0], "further_charges_may_be_stable": true, "transition_levels": [{"charges": "+2/0", "above_valence_band_eV": 0.86, "below_conduction_band_eV": 1.45}]}, "structure": {"cell": {"a": 4.13, "c": 6.857}, "sites": [["Cd", "1a", 0, 0, 0], ["Zn", "1b", "1/3", "2/3", 0.492], ["Se", "1a", 0, 0, 0.3836], ["Se", "1b", "1/3", "2/3", 0.8476]], "relaxed_in": "r²SCAN+rVV10", "starting_structure": "a calculated one from the Open Quantum Materials Database"}, "ground_state": {"method": "r²SCAN+rVV10", "program": "our DFT code", "energy_above_hull_meV_per_atom": 29, "magnetic_order": "none"}, "notes_on_the_results": {"notes": ["Charges from +2 to 0 were calculated, in a supercell of 48 atoms whose images lie 10.7 Å apart. There, at one mean-value k-point, away from Γ, VASP relaxed eight defect structures with PBEsol, and then, with r²SCAN+rVV10, the best at each charge that the defect held. A relaxation stops, often at its first step in the second functional, once it is predicted to gain under 4 meV more in the first or 8 meV in the second, and that gain is counted. One that runs out of steps may have up to 50 meV left. The size correction (after Kumagai and Oba) uses a static permittivity of 9.5 to 9.7 by axis. Of two sites it is on the one that is lowest at a charge of +2, by 0.14 eV in PBEsol. Its other charges were started only there, and on another site its levels may differ.", "VASP then ran DD-RSH-CAM on three of the defect's structures and on the perfect cell, with the atoms held. Those are the states that were stable in r²SCAN or might become so, and the hybrid hasn't tested any other charge. The valence-band top is the perfect cell's highest level, moved by r²SCAN's step from its k-point to the true top, and the gap of 2.3 eV is DD-RSH-CAM's by our DFT code. DD-RSH-CAM's share of exact exchange falls from 100% at short range to 16% at long range, which is the inverse of the crystal's electronic permittivity, and is half way between at 0.4 Å.", "As the Fermi level rises through the gap, the defect's charge goes from +2 to 0. (+2/0) lies 0.86 eV above the valence-band top and 1.45 eV below the conduction-band bottom. It takes more than one electron at once (negative U), and there the charge +1 lies 0.41 eV higher. No negative state was found to be stable in the gap.", "Counting from the valence-band top, the study from r²SCAN+rVV10's energies, in HSE06's gap of 1.8 eV, has (+2/0) at 0.36 eV. That puts (+2/0) 1.40 eV below HSE06's conduction-band bottom.", "At a charge of +2, its nearest Zn (at first 2.44 Å away) moves about 0.6 Å outwards, and its 3 nearest Cd (at first 2.60 Å away) move about 0.45 Å outwards. At a charge of 0, its nearest Zn (at first 2.44 Å away) moves about 0.65 Å outwards, and its 3 nearest Cd (at first 2.60 Å away) move about 0.65 Å inwards.", "No run was made at a negative charge, since the search stops where PBEsol shows no level of the defect's own for more electrons, so such a state isn't ruled out.", "The remaining notes are on the crystal's structure and ground state.", "Another structure of this formula, one built by analogy in space group I-42d, lies 25 meV per atom below the crystal."]}, "run_times": {"this_property": ["Our DFT code, r²SCAN DFPT permittivity and Born charges with their ground state (4 atoms, 288 k-points, 1,125-point k-mesh for the density and further k-points of its own for the field's response): 1.7 min on 4 vCPUs (AMD EPYC).", "Our DFT code, RPA@r²SCAN dielectric matrix at one q-point with its ground state (4 atoms, 9 k-points, 909 empty bands, 150 eV screening cutoff): 12 s on 16 vCPUs (Intel Xeon).", "Our DFT code, DD-RSH-CAM single point (4 atoms, 196 k-points): 39 s on 16 vCPUs (Intel Xeon).", "Our DFT code, r²SCAN single point, 2 runs (4 atoms): 5 s (144 k-points) and 8 s (450 k-points) on 4 vCPUs (AMD EPYC).", "Our DFT code, r²SCAN single point with band energies, 2 runs (4 atoms, 144 k-points): 7 s (bands at 4 k-points) and 10 s (bands at 82 k-points) on 4 vCPUs (AMD EPYC).", "Our DFT code, HSE06 single point (4 atoms, 196 k-points): 22 s on 16 vCPUs (Intel Xeon).", "Our DFT code, r²SCAN single point with band energies (4 atoms, 240 k-points, bands at 4 k-points): 9 s on 4 vCPUs (Intel Xeon).", "Our DFT code, r²SCAN DFPT Γ-point phonons, permittivity and Born charges with their ground state (4 atoms, 288 k-points, 648-point k-mesh for the density and further k-points of its own for the field's response): 41 s on 16 vCPUs (Intel Xeon).", "pydefect, finite-size charge corrections, 9 runs: 2 to 3 s each on 4 vCPUs, summing to 21 s.", "Its runs, timed or not, include those on the perfect crystal, and the semilocal search for the defect's structures."]}}